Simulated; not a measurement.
{"formula": "CsNaNpTe3", "space_group": "P2_1/m", "property": "electric field gradients and quadrupole couplings", "method": {"name": "r²SCAN+rVV10", "program": "dft", "known_error": "In our tests on 74 crystals, none a known magnet or with a U, 83 quadrupole couplings lay typically 10% from the measured ones, but small ones can be far off, and in four salts with nearly degenerate d orbitals Fe's Mössbauer splittings were mostly 1.6 to 3 times too large."}, "notes": ["The gradients are for atoms at rest. Vzz is the tensor's principal value of largest size. A coupling is the size of eQVzz/h, for the isotope's tabulated quadrupole moment Q (Stone, IAEA, INDC(NDS)-0833, 2021). A site's number counts its element's sites in the structure's order.", "Spin–orbit coupling is left out, which can move the gradients at and beside Np and Te. In our tests it moved some heavy elements' by next to nothing, and Bi's in Bi₂Se₃ by over half.", "The gradients are those of the magnetic state, whose order, uneven filling of the orbitals or slight distortion can give a site a gradient or an asymmetry that the structure's symmetry forbids. Where it makes a site's atoms differ, the largest is given. An NQR line leaves out the hyperfine field of that order, which would split it.", "The remaining notes are on the crystal's structure and ground state.", "A partly filled 5f shell has several states in r²SCAN, and a calculation can end in one that is up to 0.1 eV per atom above the lowest, with another gap and another ranking of the magnetic orders.", "The ground state's moments on neptunium are the spins alone, without the orbital moments that spin–orbit coupling brings. The real moments on neptunium, and their order, may be quite different, or they may vanish.", "With moments on an open 5f shell, the gap in r²SCAN+rVV10 was typically one to two thirds of HSE06's in our tests, both without spin–orbit coupling, which may narrow them.", "r²SCAN+rVV10 can choose the wrong magnetic order, or give one to a crystal that really has none."], "caution": "The crystal's structure or ground state is in some doubt; see the notes after the results.", "values": {"sites": {"Cs": {"Vzz_1e21_V_per_m2": -2.83, "asymmetry": 0.51, "isotope": "133Cs", "quadrupole_coupling_size_MHz": 0.234, "highest_NQR_line_MHz": 0.049}, "Na": {"Vzz_1e21_V_per_m2": 0.14, "asymmetry": 0.76, "Vzz_axis": "at 25° to its shortest bond (to Te)", "isotope": "23Na", "quadrupole_coupling_size_MHz": 0.352, "highest_NQR_line_MHz": 0.192}, "Np": {"Vzz_1e21_V_per_m2": null}, "Te1": {"Vzz_1e21_V_per_m2": 3.34, "asymmetry": 0.49}, "Te2": {"Vzz_1e21_V_per_m2": -4.2, "asymmetry": 0.22}, "Te3": {"Vzz_1e21_V_per_m2": -6.48, "asymmetry": 0.39}}}, "structure": {"cell": {"a": 9.654, "b": 4.668, "c": 11.012, "beta": 108.1}, "sites": [["Cs", "2e", 0.2337, 0.25, 0.2717], ["Na", "2e", 0.0712, 0.25, 0.6025], ["Np", "2e", 0.6818, 0.25, 0.1453], ["Te", "2e", 0.1199, 0.25, 0.8842], ["Te", "2e", 0.532, 0.25, 0.8554], ["Te", "2e", 0.749, 0.25, 0.431]], "relaxed_in": "r²SCAN+rVV10", "starting_structure": "a calculated one from the Alexandria database"}, "ground_state": {"method": "r²SCAN+rVV10", "program": "dft", "energy_above_hull_meV_per_atom": 98, "magnetic_order": "antiferromagnetic", "kind_of_order_is_decided_in_this_method": false}, "notes_on_the_results": {"notes": ["In 10²¹ V/m², Vzz comes out as +12.0 (asymmetry 0.19) at Np. That isn't given as a value, since the f shell may be partly filled, and this calculation can't be relied on for which of its orbitals are filled.", "The remaining notes are on the crystal's structure and ground state.", "The magnetic order is undecided, since the states that were compared may fill their orbitals differently.", "An earlier run with moments ended about 22 meV per atom below the ground state that is given, in a state of the electrons that the final runs didn't find again. So the crystal's energy is probably too high by about that, and the differences between its magnetic orders are in doubt.", "The ground state's band edges weren't searched for again with spin–orbit coupling, so its gap with that may be too wide."]}, "run_times": {"this_property": ["r²SCAN+rVV10 single point with electric field gradients, with its SCF unconverged (24 atoms, 96 k-points, spin-polarised): 38 min on 16 vCPUs (Intel Xeon).", "r²SCAN+rVV10 single point with electric field gradients (24 atoms, 96 k-points, spin-polarised): 54 min on 32 vCPUs (Intel Xeon).", "Together these used 39 vCPU-hours."]}}